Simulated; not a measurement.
{"formula": "Y5AsSe5", "space_group": "C2/m", "property": "plasma frequency and Fermi velocity", "method": {"name": "r²SCAN+rVV10", "program": "The DFT code and BoltzTraP2 26.3.1", "known_error": "In our tests on 28 metals, its plasma frequencies missed the measured ones by 13% in the median and were mostly too high, most of all in the magnets Fe and FeSn, at 1.7 and 2.6 times the measured."}, "notes": ["BoltzTraP2 interpolated the bands from 216 irreducible k-points. The sums over the Fermi surface are at 300 K, without spin–orbit coupling. The plasma frequency is Drude's, unscreened. All electrons are taken to have one mean free path λ, which isn't calculated. Correlations that make electrons heavier are left out."], "structure": {"cell": {"a": 12.836, "b": 5.731, "c": 8.1, "beta": 108.37}, "sites": [["Y", "2a", 0, 0, 0], ["Y", "4i", 0.3371, 0, 0.6678], ["Y", "4i", 0.3398, 0, 0.1713], ["As", "2b", 0, 0.5, 0], ["Se", "2d", 0, 0.5, 0.5], ["Se", "4i", 0.1678, 0, 0.3348], ["Se", "4i", 0.1689, 0, 0.8348]], "relaxed_in": "r²SCAN+rVV10", "starting_structure": "a calculated one from the Alexandria database"}, "values": {"plasma_frequency_eV": 3.63, "rms_fermi_velocity_1e5_m_per_s": 6.85, "resistivity_times_mean_free_path_1e-16_ohm_m2": 26.4, "lowest_plasma_frequency_eV": 3.11, "highest_plasma_frequency_eV": 4.04, "resistivity_times_mean_free_path_along_best_axis_1e-16_ohm_m2": 22.0, "resistivity_times_mean_free_path_along_worst_axis_1e-16_ohm_m2": 33.0}, "ground_state": {"method": "r²SCAN+rVV10", "program": "dft", "energy_above_hull_meV_per_atom": 0, "magnetic_order": "none"}, "notes_on_the_results": {"notes": ["The plasma frequency is 4.04 eV along b, 3.69 at 21° from the normal to the ab plane and 3.11 at 6° from [10−1], with a root mean square of 3.63. On their own k-mesh, these sums have 0.28 states per eV and atom at the Fermi level.", "The resistivity times λ is 22.0 × 10⁻¹⁶ Ω m² along b, 26.6 at 16° from the normal to the ab plane and 33.0 at 16° from a, with a harmonic mean of 26.4."]}, "run_times": {"this_property": ["r²SCAN+rVV10 single point with band energies, 3 runs (11 atoms, 192 k-points): from 14 s (bands at 85 k-points) to 29 s (bands at 320 k-points) on 16 vCPUs (AMD EPYC), summing to 59 s.", "BoltzTraP2, band interpolation and Boltzmann transport, 2 runs (11 atoms, 5 bands): 4 s (85 irreducible k-points) and 5 s (216 irreducible k-points) on 4 vCPUs (AMD EPYC).", "Together these used 16 vCPU-minutes."]}}